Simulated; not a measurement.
{"film": "ZrAl3", "face": "D0₂₃-ZrAl₃(110)", "precursor": "Zr(N(CH3)2)4", "co_reactants": ["Al(CH3)3", "H2"], "about": "A calculated cycle of thermal atomic layer deposition (ALD), in growth on one face of the film itself, so it says nothing of nucleation on another material. Its values are calculated, and use a measurement only where they say so. The precursor and the process may never have been tried, and volatility wasn't calculated. * marks an adsorbed species, (g) a gas and (s) a solid. Formulas show which atoms are joined, and no multiple bonds.", "caveat": "In rev-vdW-DF2's tests of this slab with Cl, CO and an adatom, a finer k-mesh than the energies' moved an energy of adsorption by up to 0.03 eV (1.9%), a wider cell (where the site was the same) by 0.01 eV (0.7%), and more held layers by 0.05 eV (3.6%), where the percentages are of those energies' mean size. The film is taken to be this form of the crystal, though it may grow in another, or be amorphous.", "series": ["Thermal ALD on D0₂₃-ZrAl₃(110) with Al(CH3)3 and then H2, in which the metal's precursor changes", "Thermal ALD on D0₂₃-ZrAl₃(110) from Zr(N(CH3)2)4, in which the co-reactant changes", "Thermal ALD from Zr(N(CH3)2)4 and Al(CH3)3 and then H2, in which the film or its face changes"], "conditions": "Single Al(CH3)3 units are in equilibrium with larger molecules, which are taken to land as such units with no barrier.", "method": {"slab": "The slab was cut from the crystal at rev-vdW-DF2's lattice (a = 4.007, c = 17.296 Å), and is 8.6 Å thick, with its lowest 57% of atoms held and Al outermost. In rev-vdW-DF2 it had the lowest surface energy of 26 endings of 5 low-index faces that aren't polar, each in its smallest cell, at chemical potentials midway between those of the film's equilibria with its two neighbouring solids.", "dft": "Plane-wave PAW DFT in our DFT code. Each adsorbed fragment and each step was calculated alone on a slab about 11 to 14 Å wide. Learned potentials proposed poses and paths, and rev-vdW-DF2 gave the structures and the adsorbates' harmonic vibrations. r²SCAN+rVV10, optB88-vdW and RPBE are single points on those. optB88-vdW is close kin to rev-vdW-DF2, so their agreement shows little. RPBE has no dispersion, and can leave a molecule unbound on those structures, which acts as a false barrier to its landing, so its kinetics means little for bulky precursors.", "network": "The steps were listed by rule: the loss of each ligand, the scissions of small fragments, chosen transfers of H and of ligands, and the ways to volatile products. A step outside that list may be faster. A metal complex or silane that any of our cycles doses is taken only in the pose in which it lands, even where a step makes it on the face. Some have a form that is lower by 0.2 to about 2 eV, so such a step can be far too slow. A larger ligand breaks down only by the one or two routes that a rough search with the learned potential PET-MAD found easiest, and takes H in one order. That choice matters: for one Ru precursor, adding other cycles' carbon fragments cut the growth 7 to 600 times, and the precursor's own deposition thousands of times. The co-reactant by itself runs on all this cycle's steps, which depend on the precursor's ligands, so its own deposit, and whether growth counts as self-limited, can differ greatly between cycles on one face.", "rates": "Harmonic transition-state theory, on the adsorbates' own modes less a saddle's lowest, with those under 50 cm⁻¹ raised to that, and ideal gases with their full entropy. There's no tunnelling, and equivalent paths count once. Diffusion and a molecule's landing in its adsorbed state are assumed to have no barrier. An atom joins or leaves a solid, with no barrier, as a bare adatom. On a flat face a lone one usually lies well above the solid, so the last ligand may leave more easily at a real step or island. A metal atom can also do so with one of the face's O, as at a kink, and in a further run with one halogen. Either can give etching, which may or may not be real. Where DFT's layers of a compound film's own elements, or of Al or Zn, gather into islands, atoms also pass straight between those and the solids, which can speed etching as well as growth, though a step's values are a lone adatom's. Other atoms first have to leave theirs.", "simulation": "Our own mean-field rate equations, with 15 sites a nm² and nothing fitted to measurements, ran from the clean face for up to 100 cycles. Residues can go on building up for thousands, so even a growth that isn't marked as still changing may later fall, or stop. By-products never return, one with a metal, Si or B but no C or H leaves no faster than its vapour pressure in that functional allows (where it isn't also a reactant, and the calculated solids and 100 Pa of O2 can make it up; RPBE's is often many powers of ten above the others', and can give false etching), and the face keeps its structure. In a cycle, residues stay on top and block the face, and a solid that their chemical potentials favour is only noted. The precursor was also run by itself, on the steps that all its cycles on this face share, and once more with its metal's carbides, nitrides, oxides and phosphides free to grow and one atomic layer of the film within reach. Any carbon of its own can also become graphite, with no barrier, in a third such run, and in no other. In those three its own O, and its N except on a nitride, are crowded as its other fragments are. No other solid has a surface of its own, so the model can miss the growth of an oxide that ends a real window. The cycles ended sooner only where they repeated exactly, or were very slow to integrate. Any others are marked as still changing if their deposit varied by over 5% plus 0.005 atoms a nm² in the last 30, unless they swing. A swing's mean can depend on the time steps. The metal and each calculated compound of the film's two elements can grow, with no barrier to nucleation or to mixing, though a bare metal atom reaches a compound only through its pure solid, and one atomic layer of the earlier film can react in each cycle, or in the whole of a reactant's run by itself. Many windows rest on that depth. Bare foreign adatoms that are under 1e-20 a site name no solid, unless the face also holds islands of them, or bare carbon chains.", "crowding": "A fragment's binding weakens as in DFT's layers of it, or of one with the same two or more atoms other than H, and steeply beyond the densest, which a small cell can make too sharp for a large ligand. Any other, and NH3, is raised by the layer's spreading pressure times its van der Waals footprint, and if it's volatile by at most its binding. Any attraction in DFT's layers is left out, unless single atoms gather into islands. A gas with a calculated vapour pressure counts as volatile above 1e-4 Pa, a sharp switch that can itself start or stop the growth. Only this cycle's own layers lend their curves, so another cycle on this face may crowd the same fragment differently. A molecule that may lie on top of the layer takes almost no room, so one that evaporates slowly can pile up past a layer. A metal complex's saddle is raised as its reactants are, and any other by the mean of its two sides. There are no hydrogen bonds between unlike species, so NH3 and H2O are hindered too much. In 5678 of our rev-vdW-DF2 calculations of a fragment or a saddle in a layer of another, made after this rule was chosen, the mean rise was 0.52 eV, and 0.80 eV by this rule, whose mean error was 0.50 eV (77% of the rises' mean size). 40% of those layers were of O, CO, Cl or F, and 75% on pure metals. A full layer can jam, since a step's products need their whole size in it, which can give a false lack of growth. Growth can be very sensitive to those sizes: making one residue 7% smaller cut one cycle's a hundredfold, and giving fragments that differ only in H their own sizes, in place of one, moved some onsets by over 200 K, in several functionals alike. The model also assumes that H crowds only H, that bare metal atoms crowd only each other, that a co-reactant's own O, N, halogen, Si, B, Al or Zn species crowd only each other (but for O beside a halide or oxide precursor), and that all the rest crowd each other. In DFT's layers those groups do crowd each other. The assumption stands in for a real layer's defects and for reactions on top of it, so the groups' amounts can add up to more than a real face holds. One further run has a single group. Where a layer was calculated in two cells, and its lone fragment binds more strongly in the wider one than in the narrower, that gain is left out, as is any smaller repulsion."}, "checks_against_measurements": ["This model missed our pass mark against published processes (70% of each outcome right, and temperatures within 50 K, better than guessing their median and 75% in order). So did an earlier version, whose cases guided its changes. It ran at its own doses, on flat faces, and is fitted to no case, but wasn't built blind to any. Growth counted, self-limited or not, at any temperature that the paper tried, unless one foreign solid stayed favoured. The figures are rev-vdW-DF2's. Its new cases are too few for a pass. Of 6 processes that grew the metal, it grew it in 3, but all of those are just old cases with one more dose. In 6 that grew an oxide or a nitride, it grew no metal, but nothing else either. For 7 precursors, its temperatures of decomposition were a mean 219 K from the published ones (42% of the absolute temperature; +162 K with its sign), or 120 K (23%; +40 K) if their carbon can become graphite, against 85 K for guessing their median. Many of the published ones are only upper bounds, and one is disputed. On the old cases, which are no test of the changes, it grew the metal in 19 of the 24 that did (RPBE in 4, and rev-vdW-DF2 in 2 if every adsorbate crowds every other), and wrongly in 3 of the 11 that didn't. It was off by 78 K (16%; +58 K) in 18 lowest reported temperatures of growth, against 47 K for guessing, and by 267 K (50%; +255 K) in 8 of decomposition, or 126 K (24%; +37 K) with graphite, against 86 K. Temperatures outside 50 to 650 °C count as those ends, and without graphite 9 of the 15 precursors didn't decompose below 650 °C. Most of the processes that grew the metal burn the ligands of Ru, Rh or Ir, and none confirms the model's growth from a chloride, or of a silicide or an aluminide.", "The model also missed our pass mark on published processes for Co, Cu, Ni, Pt, W and four nitrides, with no silicide or aluminide among them. They were listed beforehand, but the model was then changed after runs on closely related cycles, and a few weren't calculated. In rev-vdW-DF2 it grew the metal in 13 of 15 that did (7 if every adsorbate crowds every other, and 4 in RPBE), though two of those were only a Cu precursor's own decomposition. The count stayed at 13 until more of nitrogen's steps were added, which made it 14, but that came after these results had been seen, so the gain is no test. It grew the metal in just 2 of 12 more that had been set aside as poorer tests. It grew a conducting nitride in 2 of 10 that did, and only from 450 °C. Of 28 that gave an oxide, another nitride or nothing, it wrongly grew the conductor in 11 (4 with that crowding), and nothing in 14. With O₂ or O₃ as the only co-reactant, all 12 processes of Co, Cu, Ni and W really gave oxides, but it gave the metal in 7. It was off by a mean 122 K (23% of the absolute temperature; +89 K with its sign) in 11 lowest reported temperatures of growth, most of all on the nitrides, against 79 K for guessing their median. In 11 temperatures of decomposition, many only bounds and none on Cu or Ni, it was off by 264 K (51%; +264 K), or 135 K (26%; +84 K) with graphite, against 66 K. Those figures count as 650 °C the 2 that didn't grow below that, and the 7 that didn't decompose (1 with graphite).", "Against the tabulated enthalpies of 26 whole reactions of 12 precursors (halides, carbonyls and RuO₄), for each molecule of precursor, the mean absolute error was 1.57 eV (47% of the mean size) in rev-vdW-DF2, 1.59 (47%) in r²SCAN+rVV10, 1.94 (57%) in optB88-vdW and 1.76 (52%) in RPBE. Every one was too far uphill in every method, so the methods' spread doesn't show this error. VASP repeated three of them in all but RPBE, and was a further 0.05 to 0.36 eV uphill (2% to 13% of the error). In rev-vdW-DF2, 93 differences between them of over 0.3 eV (5.1 on average) were 15% off, and 95% had the right sign. So rev-vdW-DF2 missed our pass mark (0.5 eV and 15%). For 3 that burn two precursors' ligands, the mean absolute error was 5.53 eV (8.9% of the mean size) in rev-vdW-DF2, 4.46 (7.1%) in r²SCAN+rVV10, 5.67 (9.1%) in optB88-vdW and 4.88 (7.8%) in RPBE. So rev-vdW-DF2 missed our pass mark (the same).", "Against 15 barriers of small molecules on Ru, Rh, Ir and NiAl, derived from measurements (three are those of functionals that match molecular beams, one of them RPBE), the mean absolute error was 0.41 eV (46% of the mean size) in rev-vdW-DF2, 0.50 (55%) in r²SCAN+rVV10, 0.35 (39%) in optB88-vdW and 0.16 (18%) in RPBE. On average rev-vdW-DF2 put the 7 from the gas 0.56 eV (77%) too low, the 5 splittings on the surface 0.29 eV (31%) too low and the 3 recombinations 0.28 eV (22%) too high. In rev-vdW-DF2, 29 differences between them of over 0.2 eV (0.87 on average) were 58% off, and 86% had the right sign. So rev-vdW-DF2 missed our pass mark (0.2 eV and 25%, with differences under 50% off and 85% right in sign). RPBE met it. Trends between faces are barely tested. No measured case had a halogen, a precursor or a large ligand, or was on Mo or a silicide.", "Against 9 binding energies of H, O and small molecules on Ru, Rh and Ir, derived from measurements, the mean absolute error was 0.33 eV (29% of the mean size) in rev-vdW-DF2, 0.49 (43%) in r²SCAN+rVV10, 0.33 (29%) in optB88-vdW and 0.29 (25%) in RPBE. In rev-vdW-DF2, all of them were too strong. RPBE's error is mostly that of NH₃ and two alkanes, which it binds too weakly or not at all. So rev-vdW-DF2 missed our pass mark (0.2 eV and 25%, with differences under 50% off and 85% right in sign). Trends between faces are barely tested. No measured case had a halogen, a precursor or a large ligand, or was on Mo or a compound."], "this_network": {"fragments": 61, "steps": {"with a saddle": 98, "with no saddle on their lowest proposed path": 2}, "layers": 15}, "how_steps_are_given": "All are for the bare face, and count from reactants that lie apart, so crowding changes them. A rate is the constant times each reactant's coverage, and a landing's is for one site at its dose's pressure. The lists of fastest steps rank only scissions, chosen transfers and desorption, and not additions or most other reverse steps, which may be faster.", "cycle": {"simulation": "rev-vdW-DF2's at 325 °C", "outcome": "growth, with solid ZrC favoured; a dose converts or removes nearly all of the main solid within reach, so the amounts may depend on that assumed depth; the deposit rises steeply with a longer dose of Zr(N(CH3)2)4, to several layers; the precursor by itself deposits more if its residues can form ZrC", "its last cycle's balance for each Zr atom, to two figures, without traces but with side reactions, which an endless supply of gas can make huge": "Zr(N(CH3)2)4(g) + 4 Al(CH3)3(g) → 0.77 ZrAl2(s) + 0.22 ZrAl3(s) + 1.8 AlH(CH3)2(g) + 4 CH3NCH2(g) + 3.8 C2H2(g) + 8.6 H2(g) + 0.77 CH3(g) + 0.13 CH4(g)", "route": "One closed route along that cycle's net flows, for one unit of ZrAl2. Others run beside it, so its net reaction needn't be the balance. On balance this route takes up no H2.", "net": {"reaction": "Zr(N(CH3)2)4(g) + 2 Al(CH3)3(g) → ZrAl2(s) + 4 CH3NCH2(g) + 3 C2H2(g) + 8 H2(g)", "electronic energy, and free energy at 200, 300 and 400 °C with each gas at 1 bar, in eV": {"rev-vdW-DF2": [14.43, 5.64, 4.18, 2.71], "r²SCAN+rVV10": [15.72, 6.93, 5.47, 4.0], "optB88-vdW": [14.71, 5.93, 4.47, 2.99], "RPBE": [13.45, 4.66, 3.2, 1.73]}}, "doses": [{"dose": "Zr(N(CH3)2)4", "sum": "3/5 ZrAl2(s) + Zr(N(CH3)2)4(g) → 2/5 Zr4Al3(s) + 4 CH3NCH2(g) + 2 H2(g)", "steps": [{"step": "Zr(N(CH3)2)4(g) → Zr(N(CH3)2)4*", "rev-vdW-DF2": [-2.56, 0.0, 3.7, 3.7, 3.6], "r²SCAN+rVV10": [-2.82, 0.0, 3.7, 3.7, 3.6], "optB88-vdW": [-2.67, 0.0, 3.7, 3.7, 3.6], "RPBE": [-0.17, 0.0, -6.2, -6.2, -6.2]}, {"step": "Zr(N(CH3)2)4* → Zr(N(CH3)2)3* + N(CH3)2*", "rev-vdW-DF2": [-1.14, 0.17, 11.1, 11.4, 11.6], "r²SCAN+rVV10": [-1.2, 0.13, 11.5, 11.7, 11.9], "optB88-vdW": [0.21, 10.6, 11.0, 11.2], "RPBE": [-1.29, 0.27, 10.0, 10.5, 10.8], "bonds_at_the_saddle": "Zr–N 3.24 Å", "log10_prefactor": 12.9}, {"step": "Zr(N(CH3)2)3* → Zr(N(CH3)2)2* + N(CH3)2*", "rev-vdW-DF2": [-0.53, 0.94, 2.6, 4.4, 5.6], "r²SCAN+rVV10": [-0.56, 1.09, 1.1, 3.1, 4.5], "optB88-vdW": [-0.48, 0.92, 2.9, 4.6, 5.8], "RPBE": [-0.57, 0.95, 2.6, 4.3, 5.5], "bonds_at_the_saddle": "Zr–N 3.39 Å", "log10_prefactor": 12.6}, {"step": "Zr(N(CH3)2)2* → Zr(CH3NCH2)(N(CH3)2)* + H*", "times": "4", "rev-vdW-DF2": [0.0, 0.55, 8.4, 9.2, 9.7], "r²SCAN+rVV10": [0.0, 0.59, 7.9, 8.8, 9.4], "optB88-vdW": [0.04, 0.6, 7.8, 8.7, 9.3], "RPBE": [0.16, 0.62, 7.6, 8.5, 9.1], "bonds_at_the_saddle": "C–H 1.63 Å", "log10_prefactor": 14.0}, {"step": "Zr(CH3NCH2)(N(CH3)2)* → Zr(N(CH3)2)* + CH3NCH2*", "times": "4", "rev-vdW-DF2": [0.96, 1.47, -1.5, 1.3, 3.2], "r²SCAN+rVV10": [1.08, 1.62, -3.0, 0.0, 2.1], "optB88-vdW": [0.91, 1.38, -0.5, 2.1, 3.9], "RPBE": [0.66, 1.01, 3.5, 5.4, 6.7], "bonds_at_the_saddle": "Zr–N 3.49 Å", "log10_prefactor": 14.2}, {"step": "Zr(N(CH3)2)* → Zr* + N(CH3)2*", "rev-vdW-DF2": [-0.05, 0.97, 1.9, 3.6, 4.9], "r²SCAN+rVV10": [-0.09, 1.06, 0.9, 2.9, 4.2], "optB88-vdW": [-0.04, 0.96, 2.0, 3.7, 4.9], "RPBE": [0.25, 1.26, -1.2, 1.1, 2.7], "bonds_at_the_saddle": "Zr–C 3.46 Å", "log10_prefactor": 12.2}, {"step": "Zr(N(CH3)2)* + N(CH3)2* → Zr(N(CH3)2)2*", "times": "3", "note": "Its lowest proposed path had no saddle. Any further barrier is the height of a pose on that path over the lowest one.", "rev-vdW-DF2": [0.01, 2.0, 3.9, 5.3], "r²SCAN+rVV10": [-0.01, 1.12, 1.1, 3.2, 4.7], "optB88-vdW": [0.0, 1.02, 2.2, 4.1, 5.5], "RPBE": [0.36, 1.41, -2.0, 0.7, 2.5], "log10_prefactor": 13.1}, {"step": "CH3NCH2* → CH3NCH2(g)", "times": "4", "rev-vdW-DF2": [1.59, 1.59, 1.7, 4.6, 6.5], "r²SCAN+rVV10": [1.68, 1.68, 0.8, 3.8, 5.9], "optB88-vdW": [1.64, 1.64, 1.2, 4.1, 6.2], "RPBE": [0.67, 0.67, 11.6, 12.7, 13.1], "log10_prefactor": 18.6}, {"step": "2 H* → H2*", "times": "2", "note": "Its top is the highest of several saddles.", "rev-vdW-DF2": [0.5, 1.0, 2.9, 4.7, 6.0], "r²SCAN+rVV10": [0.6, 1.1, 1.8, 3.8, 5.2], "optB88-vdW": [0.48, 1.07, 2.1, 4.1, 5.5], "RPBE": [0.38, 1.03, 2.6, 4.5, 5.8], "bonds_at_the_saddle": "H–H 1.08 Å", "log10_prefactor": 13.5}, {"step": "H2* → H2(g)", "times": "2", "rev-vdW-DF2": [0.06, 0.06, 11.4, 11.4, 11.3], "r²SCAN+rVV10": [0.05, 0.05, 11.5, 11.4, 11.4], "optB88-vdW": [0.07, 0.07, 11.3, 11.3, 11.2], "RPBE": [-0.01, 0.0, 12.1, 11.9, 11.8], "log10_prefactor": 11.9}, {"step": "Zr* → Zr(s)", "reaction_energy_eV": {"rev-vdW-DF2": -0.55, "r²SCAN+rVV10": -0.43, "optB88-vdW": -0.56, "RPBE": -0.34}}, {"step": "4/5 ZrAl2(s) → 1/5 Zr4Al3(s) + Al*", "times": "2", "reaction_energy_eV": {"rev-vdW-DF2": 0.66, "r²SCAN+rVV10": 0.8, "optB88-vdW": 0.63, "RPBE": 0.63}}, {"step": "1/2 Zr(s) + Al* → 1/2 ZrAl2(s)", "times": "2", "reaction_energy_eV": {"rev-vdW-DF2": -0.83, "r²SCAN+rVV10": -0.98, "optB88-vdW": -0.8, "RPBE": -0.8}}]}, {"dose": "Al(CH3)3", "sum": "2/5 Zr4Al3(s) + 2 Al(CH3)3(g) → 8/5 ZrAl2(s) + 3 C2H2(g) + 6 H2(g)", "steps": [{"step": "Al(CH3)3(g) → Al(CH3)3*", "times": "2", "rev-vdW-DF2": [-1.23, 0.0, 5.0, 4.9, 4.9], "r²SCAN+rVV10": [-1.44, 0.0, 5.0, 4.9, 4.9], "optB88-vdW": [-1.17, 0.0, 5.0, 4.9, 4.9], "RPBE": [-0.35, 0.0, 2.8, 2.4, 2.1]}, {"step": "Al(CH3)3* → Al(CH3)2* + CH3*, with no saddle by assumption", "times": "2", "note": "Many starts of Al(CH3)3* fell apart as they relaxed on the learned potential PET-MAD, so the simulation lets it split and rejoin with no saddle, beside any path that has one. DFT didn't test that.", "reaction_energy_eV": {"rev-vdW-DF2": 0.03, "r²SCAN+rVV10": 0.13, "optB88-vdW": 0.02, "RPBE": -0.11}}, {"step": "Al(CH3)2* → Al(CH3)* + CH3*", "times": "2", "rev-vdW-DF2": [-0.11, 0.01, 12.6, 12.7, 12.7], "r²SCAN+rVV10": [-0.11, 0.04, 12.3, 12.4, 12.4], "optB88-vdW": [-0.12, 0.0, 12.7, 12.7, 12.7], "RPBE": [-0.23, 0.0, 12.7, 12.7, 12.7], "bonds_at_the_saddle": "Al–C 2.52 Å", "log10_prefactor": 12.7}, {"step": "Al(CH3)* → Al* + CH3*", "times": "2", "rev-vdW-DF2": [0.13, 0.81, 3.8, 5.2, 6.2], "r²SCAN+rVV10": [0.23, 0.9, 2.8, 4.4, 5.5], "optB88-vdW": [0.11, 0.82, 3.6, 5.1, 6.1], "RPBE": [0.17, 0.91, 2.7, 4.3, 5.5], "bonds_at_the_saddle": "Al–C 2.36 Å", "log10_prefactor": 12.3}, {"step": "1/5 Zr4Al3(s) + Al* → 4/5 ZrAl2(s)", "times": "2", "reaction_energy_eV": {"rev-vdW-DF2": -0.66, "r²SCAN+rVV10": -0.8, "optB88-vdW": -0.63, "RPBE": -0.63}}, {"step": "CH3* → CH2* + H*", "times": "6", "rev-vdW-DF2": [-0.19, 1.27, -0.1, 2.0, 3.5], "r²SCAN+rVV10": [-0.21, 1.28, -0.2, 1.9, 3.4], "optB88-vdW": [-0.19, 1.35, -0.9, 1.3, 2.9], "RPBE": [-0.04, 1.44, -1.8, 0.6, 2.3], "bonds_at_the_saddle": "C–H 1.62 Å", "log10_prefactor": 13.2}, {"step": "CH2* → CH* + H*", "times": "6", "rev-vdW-DF2": [0.4, 1.18, 2.0, 3.9, 5.3], "r²SCAN+rVV10": [0.32, 1.28, 0.9, 3.1, 4.6], "optB88-vdW": [0.4, 1.22, 1.6, 3.6, 5.0], "RPBE": [0.58, 1.36, 0.1, 2.4, 4.0], "bonds_at_the_saddle": "C–H 1.75 Å", "log10_prefactor": 14.3}, {"step": "2 CH* → C2H2*", "times": "3", "rev-vdW-DF2": [-0.13, 0.97, 2.0, 3.8, 5.0], "r²SCAN+rVV10": [-0.02, 1.27, -1.2, 1.1, 2.8], "optB88-vdW": [-0.02, 1.03, 1.3, 3.3, 4.6], "RPBE": [-0.18, 0.96, 2.1, 3.9, 5.1], "bonds_at_the_saddle": "C–C 2.19 Å", "log10_prefactor": 12.3}, {"step": "C2H2* → C2H2(g)", "times": "3", "rev-vdW-DF2": [2.53, 2.53, -9.3, -4.7, -1.4], "r²SCAN+rVV10": [2.78, 2.78, -12.0, -6.9, -3.3], "optB88-vdW": [2.47, 2.47, -8.7, -4.2, -1.0], "RPBE": [1.86, 1.86, -2.1, 1.2, 3.6], "log10_prefactor": 17.6}, {"step": "2 H* → H2*", "times": "6", "values": "as above"}, {"step": "H2* → H2(g)", "times": "6", "values": "as above"}]}]}, "competing_reactions": {"fastest_steps_of_each_reactant_and_ligand": {"Zr(N(CH3)2)4*": [{"step": "Zr(N(CH3)2)4* → Zr(N(CH3)2)3* + N(CH3)2*", "values": "as above"}, {"step": "Zr(N(CH3)2)4* → Zr(CH3NCH2)(N(CH3)2)3* + H*", "rev-vdW-DF2": [-0.27, 0.78, 6.2, 7.4, 8.2], "r²SCAN+rVV10": [-0.31, 0.86, 5.3, 6.7, 7.6], "optB88-vdW": [-0.25, 0.83, 5.7, 7.0, 7.9], "RPBE": [-0.15, 0.92, 4.7, 6.2, 7.2], "bonds_at_the_saddle": "C–H 1.61 Å", "log10_prefactor": 14.3}, {"step": "Zr(N(CH3)2)4* + H* → Zr(N(CH3)2)3* + HN(CH3)2*", "rev-vdW-DF2": [-0.47, 1.24, 0.7, 2.9, 4.5], "r²SCAN+rVV10": [-0.53, 1.3, 0.1, 2.4, 4.1], "optB88-vdW": [-0.34, 1.36, -0.6, 1.9, 3.6], "RPBE": [-0.83, 1.3, 0.0, 2.4, 4.0], "bonds_at_the_saddle": "Zr–N 4.00 Å, N–H 1.51 Å", "log10_prefactor": 13.8}, {"step": "Zr(N(CH3)2)4* → Zr(N(CH3)2)4(g)", "rev-vdW-DF2": [2.56, 2.56, -2.6, 1.9, 5.0], "r²SCAN+rVV10": [2.82, 2.82, -5.3, -0.3, 3.2], "optB88-vdW": [2.67, 2.67, -3.8, 0.9, 4.2], "RPBE": [0.17, 0.17, 13.0, 13.1, 13.1], "log10_prefactor": 24.5}], "Al(CH3)3*": [{"step": "Al(CH3)3* → Al(CH3)2* + CH3*", "note": "In DFT further bonds parted beyond its top.", "rev-vdW-DF2": [0.03, 0.03, 12.6, 12.6, 12.7], "r²SCAN+rVV10": [0.13, 0.13, 12.4, 12.4, 12.5], "optB88-vdW": [0.02, 0.02, 12.6, 12.6, 12.7], "RPBE": [-0.11, 0.01, 12.7, 12.7, 12.7], "bonds_at_the_saddle": "Al–C 2.56 Å", "log10_prefactor": 12.9}, {"step": "Al(CH3)3* → Al(CH3)3(g)", "rev-vdW-DF2": [1.23, 1.23, 5.9, 8.0, 9.4], "r²SCAN+rVV10": [1.44, 1.44, 3.6, 6.1, 7.8], "optB88-vdW": [1.17, 1.17, 6.4, 8.4, 9.8], "RPBE": [0.35, 0.35, 13.0, 13.1, 13.1], "log10_prefactor": 18.8}], "H2*": [{"step": "H2* → H2(g)", "values": "as above"}, {"step": "H2* → 2 H*", "note": "Its top is the highest of several saddles.", "rev-vdW-DF2": [-0.5, 0.49, 5.4, 6.1, 6.6], "r²SCAN+rVV10": [-0.6, 0.51, 5.2, 6.0, 6.5], "optB88-vdW": [-0.48, 0.59, 4.4, 5.3, 5.9], "RPBE": [-0.38, 0.65, 3.7, 4.7, 5.4], "bonds_at_the_saddle": "H–H 1.08 Å", "log10_prefactor": 10.4}], "N(CH3)2*": [{"step": "N(CH3)2* → CH3NCH2* + H*", "rev-vdW-DF2": [0.98, 1.55, -1.7, 1.0, 2.8], "r²SCAN+rVV10": [1.07, 1.67, -3.0, -0.1, 1.9], "optB88-vdW": [0.95, 1.49, -1.1, 1.4, 3.3], "RPBE": [1.18, 1.46, -0.7, 1.8, 3.5], "bonds_at_the_saddle": "C–H 2.05 Å", "log10_prefactor": 14.6}, {"step": "N(CH3)2* → CH3N* + CH3*", "rev-vdW-DF2": [-0.1, 2.13, -7.3, -3.5, -0.8], "r²SCAN+rVV10": [-0.07, 2.31, -9.1, -5.0, -2.1], "optB88-vdW": [-0.21, 2.08, -6.7, -3.0, -0.4], "RPBE": [-0.07, 2.15, -7.4, -3.6, -0.9], "bonds_at_the_saddle": "N–C 2.25 Å", "log10_prefactor": 15.3}], "CH3*": [{"step": "CH3* → CH2* + H*", "values": "as above"}, {"step": "CH3* → CH3(g)", "rev-vdW-DF2": [2.19, 2.19, -6.6, -2.8, -0.2], "r²SCAN+rVV10": [2.03, 2.03, -5.0, -1.5, 1.0], "optB88-vdW": [2.19, 2.19, -6.7, -2.8, -0.2], "RPBE": [1.84, 1.84, -3.0, 0.2, 2.4], "log10_prefactor": 16.4}]}, "the_precursor_alone": {"gases_given_off_less_taken_up_per_nm2": {"CH3NCH2(g)": 830, "H2(g)": 430, "Zr(N(CH3)2)4(g)": -210, "C2H2(g)": 6.2, "HCN(g)": 0.65, "C2H4(g)": 0.25, "HN(CH3)2(g)": 0.11}, "left_on_each_nm2": {"N*": 7.1, "Zr*": 1.2, "C*": 0.89, "C2*": 0.54}, "one_of_its_routes": "Zr(N(CH3)2)4(g) → Zr(s) + 4 CH3NCH2(g) + 2 H2(g)", "steps": [{"step": "Zr(N(CH3)2)4(g) → Zr(N(CH3)2)4*", "values": "as above"}, {"step": "Zr(N(CH3)2)4* → Zr(N(CH3)2)3* + N(CH3)2*", "values": "as above"}, {"step": "Zr(N(CH3)2)3* → Zr(N(CH3)2)2* + N(CH3)2*", "values": "as above"}, {"step": "Zr(N(CH3)2)2* → Zr(CH3NCH2)(N(CH3)2)* + H*", "values": "as above"}, {"step": "Zr(CH3NCH2)(N(CH3)2)* → Zr(N(CH3)2)* + CH3NCH2*", "values": "as above"}, {"step": "Zr(N(CH3)2)* → Zr* + N(CH3)2*", "values": "as above"}, {"step": "N(CH3)2* → CH3NCH2* + H*", "times": "3", "values": "as above"}, {"step": "CH3NCH2* → CH3NCH2(g)", "times": "4", "values": "as above"}, {"step": "2 H* → H2*", "times": "2", "values": "as above"}, {"step": "H2* → H2(g)", "times": "2", "values": "as above"}, {"step": "Zr* → Zr(s)", "values": "as above"}]}, "by_thermodynamics": {"Zr(N(CH3)2)4": {"reaction": "40/13 ZrAl3(s) + Zr(N(CH3)2)4(g) → 17/13 Al4C3(s) + 4 AlN(s) + 53/13 ZrC(s) + 12 H2(g)", "electronic energy, and free energy at 200, 300 and 400 °C with each gas at 1 bar, in eV": {"rev-vdW-DF2": [-10.34, -18.18, -19.25, -20.35], "r²SCAN+rVV10": [-10.88, -18.72, -19.79, -20.89], "optB88-vdW": [-12.06, -19.9, -20.97, -22.07], "RPBE": [-5.48, -13.32, -14.39, -15.49]}}, "Al(CH3)3": {"reaction": "9/13 ZrAl3(s) + Al(CH3)3(g) → 10/13 Al4C3(s) + 9/13 ZrC(s) + 9/2 H2(g)", "electronic energy, and free energy at 200, 300 and 400 °C with each gas at 1 bar, in eV": {"rev-vdW-DF2": [0.05, -2.14, -2.42, -2.72], "r²SCAN+rVV10": [0.12, -2.06, -2.35, -2.65], "optB88-vdW": [-0.24, -2.43, -2.71, -3.01], "RPBE": [1.48, -0.71, -0.99, -1.29]}}, "H2": "none"}, "decomposition_in_the_gas": {"method": "Single points in Gaussian bases in our DFT code, on PBE0-D3(BJ) structures, for the single steps that a search with the learned potential OrbMol-v2 found likeliest. Saddles have transition-state theory's rates, and bonds that break without one a ceiling, from rejoining at every collision. Surfaces, chains and routes of several steps aren't counted, and can be far faster. Against 5 measured rates of silanes' and aluminium alkyls' eliminations at high pressure, the rates were off by a mean factor of 18.1 in ωB97M-V, 19.8 in PBE0-D3(BJ) and 86.0 in r²SCAN-D4. So ωB97M-V missed our pass mark (tenfold, with differences under 50% off and 85% right in sign). No transition metal's rate was checked, nor the slowing at low pressure. These rates aren't in the simulation.", "Zr(N(CH3)2)4": {"fastest_at_400_°C": "Zr(N(CH3)2)4 → Zr(CH3NCH2)(N(CH3)2)2 + HN(CH3)2", "log10 of the calculated channels' forward rate per second at 200, 300 and 400 °C": {"ωB97M-V": [-5.9, -2.2, 0.6], "PBE0-D3(BJ)": [-6.7, -2.3, 0.8], "r²SCAN-D4": [-6.7, -2.6, 0.5], "ωB97M(2)": [-6.3, -2.5, 0.5]}}, "Al(CH3)3": {"fastest_at_400_°C": "Al(CH3)3 → Al(CH3)2 + CH3", "log10 of a ceiling on the calculated channels' forward rate per second at 200, 300 and 400 °C": {"ωB97M-V": [-21.6, -14.8, -9.9], "PBE0-D3(BJ)": [-18.9, -12.6, -8.1], "r²SCAN-D4": [-17.6, -11.4, -7.1], "ωB97M(2)": [-21.1, -14.3, -9.6], "CCSD(T)": [-20.3, -13.7, -9.0]}}, "H2": {"fastest_at_400_°C": "H2 → 2 H", "log10 of a ceiling on the calculated channels' forward rate per second at 200, 300 and 400 °C": {"ωB97M-V": [-39.8, -31.6, -25.8], "PBE0-D3(BJ)": [-38.0, -30.1, -24.5], "r²SCAN-D4": [-39.4, -31.3, -25.6], "ωB97M(2)": [-39.8, -31.6, -25.8], "CCSD(T)": [-40.2, -31.9, -26.1]}}}}, "simulated_growth": {"about": "Simulated every 25 °C. Growth is the metal's atoms a nm² in the last cycle, and counts from 0.15. That deposit may then still be changing, by tenfold or more. What one reactant deposits otherwise is named at about that share, and etching is a net loss of the metal. Such rates assume an endless supply of gas. Self-limited growth needn't be saturated, since the cycle may clear the residues that stop a reactant by itself. A window is where growth is self-limited, the metal's share of the deposit is within 9 at.% of the film's, the precursor doesn't go on depositing with its residues, and no foreign solid is named. One is named only if it's favoured at the end of every dose (in unlimited growth, of the precursor's), among the elements and the incomplete set of compounds, nearly all binary, that were calculated. The face also has to hold over one atom a nm² of each of its foreign elements, even if only in whole ligands, so a solid may be favoured within a window too. Of several, the one that gains most for each of its atoms is named, though another may be more stable. The precursor's part of a deposit is its metal, and that co-reactant's is all the rest. A rise from one length to the next is steep if each usual dose's length adds over 0.15 atoms a nm², and over a quarter of the usual growth. Growth doesn't count as self-limited where that part passes 45 atoms a nm² (80 for the precursor on a metal, with a co-reactant of Si or B, or with one of Al or Zn where the precursor alone deposits under 0.15) with or after a steep rise, even if it then levels off. Where the hundredfold dose gave under 45, but over 13.5 and over 22.5 times the usual growth, a dose 1,000 times as long was run too, which counts only if its own rise is steep. All those runs start from the clean face, which a longer dose can poison sooner, so a rise can be missed. All four functionals put every checked deposition from a halide, a carbonyl or RuO4 too far uphill, by about half of its enthalpy's mean size, so a lack of growth, or etching, may be false even where they agree.", "doubt": "Any metal from the precursor by itself grows at this compound face's rates, though it would soon cover the face, so such growth may be false. The precursor's carbon has no sink in the model's main runs, so any that stays shuts the face, and limits the growth by assumption. A lack of deposition by the precursor alone, or a window's upper end, is therefore no sign that it's stable. In the other limit, if its carbon can also become graphite with no barrier, which may be too easy, the precursor alone first goes on depositing at 225 °C in rev-vdW-DF2. Near or below the simulated amounts of N*, DFT's layers rebuild the face or react, so their saturation is unsure, and a real face may go on reacting.", "rev-vdW-DF2": {"Zr in a cycle": [0, 0, 0, 0.13, 2.1, 59, 210], "Al in a cycle": [0, 0.008, 0, 0.28, 4.7, 130, 600], "Zr from the precursor alone, with no sink for its carbon": [0, 0, 0.046, 0.068, 1.1, 6.4, 23], "the same if its residues can form solids": [0, 0, 0.059, 0.17, 17, 170, 550], "Zr from the precursor alone, if its residues can form solids, and its carbon graphite, with no barrier": [0, 0, 0.09, 0.83, 21, 200, 1200], "atoms a nm² in a cycle with longer doses of Zr(N(CH3)2)4": {"325 °C": {"times as long": [1, 10, 100], "Zr": [11, 280, 2600], "Al": [25, 190, 270]}}, "still_changing_in_the_last_cycle": "100 and 150 °C", "C left in broken ligands by its first dose": [1.9, 1.9, 1.7, 5.1, 5.5, 5.5, 2.0], "at_250_°C_where_the_cycles_give_no_growth": {"left_on_each_nm2": {"C2H2*": 3.6, "N*": 2.4, "CH2*": 0.75}, "most_limiting_step": "Zr(CH3NCH2)(N(CH3)2)* → Zr(N(CH3)2)* + CH3NCH2*, in the dose and purge of Zr(N(CH3)2)4. Its barrier on the bare face is 1.47 eV. Made ten times faster both ways, it raises the growth a few cycles later from 0.13 to 0.48, the most of 25 tried that pile up no residue."}}, "r²SCAN+rVV10": {"°C": [100, 150, 200, 250, 300, 350, 400], "Zr in a cycle": [0, 0, 0.011, 0.024, 0.15, 1.7, 29], "Al in a cycle": [0, 0.0087, 0.026, 0.073, 0.49, 7.7, 130], "Zr from the precursor alone, with no sink for its carbon": [0, 0, 0, 0.072, 0.12, 0.074, 1.6], "the same if its residues can form solids": [0, 0, 0, 0.09, 0.32, 3.9, 130], "Zr from the precursor alone, if its residues can form solids, and its carbon graphite, with no barrier": [0, 0, 0, 0.1, 0.25, 15, 130], "atoms from Al(CH3)3 alone, in one dose after a long exposure of the clean face": [0, 0, 0, 0.036, 0.62, 6.8, 56], "still_changing_in_the_last_cycle": "225 °C", "where_the_film_loses_almost_only_Al,_which_can't_last": "50 °C", "C left in broken ligands by its first dose": [0.18, 2.0, 2.5, 2.1, 5.2, 5.7, 5.5], "at_275_°C_where_the_cycles_give_no_growth": {"left_on_each_nm2": {"C2H2*": 6.0, "Al*": 4.8, "Al(CH3)*": 1.1, "N*": 0.74}, "most_limiting_step": "CH2CH* + H* → C2H4*, in the dose and purge of H2. Made ten times faster both ways, it raises the growth a few cycles later from 0.036 to 0.25, the most of 24 tried that pile up no residue."}}, "optB88-vdW": {"°C": [100, 150, 200, 250, 300, 350, 400], "Zr in a cycle": [0.013, 0, 0, 0.37, 7.0, 120, 300], "Al in a cycle": [-0.016, -0.015, -0.052, 0.29, 6.6, 110, 460], "Zr from the precursor alone, with no sink for its carbon": [0, 0, 0.039, 0.44, 7.5, 1.2, 5.5], "the same if its residues can form solids": [0, 0, 0.058, 0.72, 120, 520, 1200], "Zr from the precursor alone, if its residues can form solids, and its carbon graphite, with no barrier": [0, 0, 0.077, 6.7, 130, 750, 2900], "still_changing_in_the_last_cycle": "125 and 225 °C", "where_the_film_loses_almost_only_Al,_which_can't_last": "50 and 175 to 200 °C", "C left in broken ligands by its first dose": [1.5, 1.5, 2.8, 5.1, 5.0, 5.5, 2.4], "at_225_°C_where_the_cycles_give_no_growth": {"left_on_each_nm2": {"CH2*": 4.2, "N*": 2.2, "C2H2*": 1.8, "C*": 0.28}, "most_limiting_step": "2 CH* → C2H2*, in the dose and purge of Al(CH3)3. Its barrier on the bare face is 1.03 eV. Made ten times faster both ways, it raises the growth a few cycles later from 0.017 to 0.064, the most of 19 tried that pile up no residue."}}, "RPBE": {"°C": [100, 150, 200, 250, 300, 350, 400], "Zr in a cycle": [0, 0, 0, 0, 0, 0, 0], "Al in a cycle": [0, -0.023, -0.031, 0, 0, 0, 13], "Zr from the precursor alone, with no sink for its carbon": [0, 0, 0, 0, 0, 0, 0], "Zr from the precursor alone, if its residues can form solids, and its carbon graphite, with no barrier": [0, 0, 0, 0, 0, 0, 0], "atoms from Al(CH3)3 alone, in one dose after a long exposure of the clean face": [0, 0, -0.019, 0, 0, 0, 3.2], "still_changing_in_the_last_cycle": "175 and 225 °C", "where_the_film_loses_almost_only_Al,_which_can't_last": "125 to 150 and 200 °C", "C left in broken ligands by its first dose": [0, 0, 0, 0, 0, 0, 0], "at_375_°C_where_the_cycles_give_no_growth": {"left_on_each_nm2": {"Al*": 12}, "most_limiting_step": "Zr(N(CH3)2)4* → Zr(N(CH3)2)3* + N(CH3)2*, in the dose and purge of Zr(N(CH3)2)4. Its barrier on the bare face is 0.27 eV. Made ten times faster both ways, it raises the growth a few cycles later from 7.9e-08 to 7.6e-07, the most of 44 tried that pile up no residue."}}, "rev-vdW-DF2, if every adsorbate crowds every other": {"50 to 100 °C": "no growth of ZrAl3, with solid ZrN favoured", "125 to 250 °C": "no growth of ZrAl3, with solid ZrC favoured", "275 °C": "unlimited growth, off the film's composition, with solid ZrC favoured", "300 to 325 °C": "unlimited growth, off the film's composition, with solid ZrC favoured; the precursor by itself deposits more if its residues can form ZrC", "350 °C": "unlimited growth, off the film's composition, with solid ZrN favoured; the precursor by itself deposits more if its residues can form ZrC", "375 to 400 °C": "unlimited growth, off the film's composition, with solid ZrN favoured; a dose converts or removes nearly all of the main solid within reach, so the amounts may depend on that assumed depth; the precursor by itself deposits more if its residues can form ZrC", "425 °C": "unlimited growth, off the film's composition, with solid ZrN favoured; a dose converts or removes nearly all of the main solid within reach, so the amounts may depend on that assumed depth; the precursor by itself deposits more if its residues can form ZrN", "450 to 475 °C": "unlimited growth, with solid ZrN favoured; a dose converts or removes nearly all of the main solid within reach, so the amounts may depend on that assumed depth; the precursor by itself deposits more if its residues can form ZrN", "500 to 525 °C": "unlimited growth, with solid ZrN favoured; a dose converts or removes nearly all of the main solid within reach, so the amounts may depend on that assumed depth; the precursor by itself deposits more if its residues can form ZrC", "550 to 625 °C": "unlimited growth, with solid ZrN favoured; the precursor by itself deposits more if its residues can form Zr3N4", "650 °C": "unlimited growth, off the film's composition, with solid ZrN favoured; the co-reactant by itself, from the clean face, goes on depositing its own metal; the precursor by itself deposits more if its residues can form Zr3N4"}}, "one_simulated_cycle": {"about": "Only the largest amounts are given.", "doses": [{"dose": "Zr(N(CH3)2)4", "gases_given_off_less_taken_up": {"CH3NCH2(g)": 45, "H2(g)": 24, "Zr(N(CH3)2)4(g)": -11, "C2H2(g)": 0.56, "C2H4(g)": 0.016, "HCN(g)": 0.0075}, "left_after_its_purge": {"N*": 2.2, "C2H2*": 1.4, "C2*": 1.4, "C*": 1.4, "Zr*": 0.17, "CH2*": 0.14}, "change_in_solids": {"ZrAl2(s)": -3.6, "Zr4Al3(s)": 2.9, "Zr3Al(s)": 1.2, "ZrAl3(s)": -1.0, "Zr2Al(s)": 0.076}}, {"dose": "Al(CH3)3", "gases_given_off_less_taken_up": {"H2(g)": 75, "Al(CH3)3(g)": -46, "C2H2(g)": 42, "AlH(CH3)2(g)": 20, "CH3(g)": 8.8, "CH4(g)": 1.5, "HCN(g)": 0.45}, "left_after_its_purge": {"C2H2*": 1.8, "N*": 1.8, "C2*": 1.7, "C*": 1.4, "CH2*": 0.12}, "change_in_solids": {"ZrAl2(s)": 12, "ZrAl3(s)": 3.6, "Zr4Al3(s)": -2.9, "Zr3Al(s)": -1.2, "Zr2Al(s)": -0.076}}, {"dose": "H2", "gases_given_off_less_taken_up": {"H2(g)": -0.64, "C2H4(g)": 0.36, "C2H2(g)": 0.18, "CH4(g)": 0.0058}, "left_after_its_purge": {"N*": 1.8, "C2H2*": 1.5, "C2*": 1.4, "C*": 1.4, "CH2*": 0.15}, "change_in_solids": {}}]}, "simulated_window_up_to_400_°C": {"rev-vdW-DF2": "none", "r²SCAN+rVV10": "none", "optB88-vdW": "none", "RPBE": "none", "agreement": "No functional has one.", "rev-vdW-DF2, if every adsorbate crowds every other": "none"}}